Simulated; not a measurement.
{"formula": "BaAl4Se7", "space_group": "Pc", "property": "phonon spectrum", "method": {"name": "harmonic phonons by finite displacements in r²SCAN+rVV10", "program": "The DFT code for the forces and phonopy 4.13 for the interpolation, with our own scripts for the force constants and sums", "known_error": "In our tests of r²SCAN on insulators without moments, the highest optical frequency at Γ, without any longitudinal shift, was typically 1.3% from the measured one (91 crystals) and the entropy at 298 K 1.2% (62), with nine in ten within about 6 and 4%, but one soft polar mode was 30% too low."}, "notes": ["The force constants are from frozen waves at 8 distinct wavevectors, on a superlattice that is at least 13 Å across.", "The LO–TO splitting is from Born charges and ε∞ found by perturbation theory with r²SCAN.", "The optical frequencies at Γ are without the shift of the longitudinal modes.", "The sums over the modes are given whether or not the crystal survives to each temperature, and leave out anharmonicity and thermal expansion.", "An instability between the calculated wavevectors could be missed, as could a weak one to a uniform strain.", "The Debye temperature is that of a Debye spectrum with the same mean frequency, and can lie far from the usual one, which rests on the sound waves.", "The dispersion's lines are in the reciprocal axes of the conventional cell, and run from Γ up to the wave that doubles the primitive cell. A point with * is interpolated, which is least sure for the lowest branches, and can make a real mode imaginary. At ζ = 0 the longitudinal modes have their shift for that direction.", "Wavevectors q are in the reciprocal axes of the conventional cell.", "The remaining notes are on the crystal's structure and ground state.", "The gap in r²SCAN+rVV10 is typically 20 to 30% too narrow, by our tests."], "caution": "Some of these results are doubtful; see the notes after them.", "values": {"has_imaginary_modes": null, "highest_frequency_cm-1": 440, "optical_frequencies_at_gamma_cm-1": [17, 25, 40, 42, 46, 47, 49, 57, 59, 61, 65, 69, 70, 79, 80, 83, 90, 94, 97, 98, 101, 102, 104, 104, 108, 110, 118, 119, 124, 126, 129, 132, 134, 134, 143, 147, 155, 183, 191, 197, 201, 205, 206, 207, 216, 285, 300, 301, 304, 305, 316, 343, 344, 345, 354, 356, 361, 372, 372, 390, 392, 394, 399, 404, 406, 408, 420, 423, 437], "highest_longitudinal_frequency_at_gamma_cm-1": 440, "frequencies_at_zone_boundary_cm-1": {"q = (1/2, 0, 0)": [11, 19, 34, 35, 39, 40, 44, 44, 56, 61, 68, 69, 76, 77, 79, 79, 82, 84, 85, 85, 97, 98, 102, 103, 104, 107, 110, 112, 114, 115, 120, 121, 128, 128, 136, 139, 143, 144, 153, 154, 183, 183, 191, 192, 202, 202, 206, 208, 286, 288, 300, 300, 332, 332, 339, 340, 351, 352, 356, 360, 371, 373, 378, 380, 394, 395, 405, 408, 416, 419, 431, 434], "q = (1/2, 1/2, 0)": [15, 17, 34, 37, 43, 44, 57, 62, 64, 66, 68, 69, 70, 73, 74, 79, 82, 85, 88, 91, 94, 95, 100, 102, 108, 109, 112, 114, 118, 120, 121, 122, 124, 125, 131, 131, 137, 138, 147, 151, 184, 185, 192, 195, 197, 198, 204, 206, 287, 288, 295, 295, 333, 336, 338, 342, 355, 357, 362, 364, 369, 370, 386, 391, 401, 402, 410, 410, 412, 413, 429, 430], "q = (0, 0, 1/2)": [17, 17, 23, 23, 35, 35, 46, 46, 52, 52, 58, 58, 65, 65, 67, 67, 76, 76, 90, 90, 93, 93, 97, 97, 107, 107, 108, 108, 116, 116, 119, 119, 127, 127, 131, 131, 136, 136, 154, 154, 187, 187, 202, 202, 204, 204, 211, 211, 300, 300, 305, 305, 312, 312, 344, 344, 352, 352, 357, 357, 372, 372, 391, 391, 398, 398, 404, 404, 416, 416, 438, 438], "q = (0, 1/2, 0)": [20, 28, 32, 34, 43, 45, 49, 53, 58, 60, 62, 63, 68, 70, 71, 81, 81, 85, 88, 90, 93, 94, 97, 98, 100, 103, 104, 107, 113, 117, 118, 118, 123, 123, 124, 128, 129, 136, 146, 149, 184, 188, 196, 197, 204, 206, 213, 216, 286, 292, 302, 304, 309, 320, 341, 343, 356, 361, 365, 371, 372, 375, 397, 397, 403, 407, 408, 409, 414, 423, 423, 429], "q = (1/2, 0, 1/2)": [21, 21, 32, 32, 39, 39, 44, 44, 57, 57, 71, 71, 76, 76, 79, 79, 84, 84, 92, 92, 94, 94, 103, 103, 107, 107, 111, 111, 114, 114, 117, 117, 121, 121, 140, 140, 144, 144, 153, 153, 183, 183, 191, 191, 202, 202, 207, 207, 287, 287, 300, 300, 331, 331, 340, 340, 351, 351, 358, 358, 372, 372, 380, 380, 395, 395, 409, 409, 417, 417, 429, 429], "q = (1/2, 1/2, 1/2)": [23, 23, 31, 31, 44, 44, 58, 58, 65, 65, 68, 68, 74, 74, 79, 79, 86, 86, 93, 93, 96, 96, 101, 101, 108, 108, 111, 111, 114, 114, 121, 121, 125, 125, 131, 131, 134, 134, 151, 151, 184, 184, 195, 195, 197, 197, 205, 205, 287, 287, 295, 295, 334, 334, 340, 340, 356, 356, 362, 362, 369, 369, 390, 390, 403, 403, 408, 408, 414, 414, 428, 428], "q = (0, 1/2, 1/2)": [30, 30, 31, 31, 45, 45, 56, 56, 62, 62, 66, 66, 68, 68, 72, 72, 79, 79, 88, 88, 94, 94, 97, 97, 100, 100, 109, 109, 114, 114, 118, 118, 121, 121, 125, 125, 132, 132, 148, 148, 186, 186, 198, 198, 208, 208, 211, 211, 290, 290, 303, 303, 314, 314, 342, 342, 361, 361, 368, 368, 372, 372, 396, 396, 403, 403, 410, 410, 420, 420, 425, 425]}, "dispersion_cm-1": {"(ζ, 0, 0)": {"ζ = 0": [0, 0, 0, 17, 25, 40, 42, 47, 47, 51, 59, 60, 65, 65, 69, 71, 79, 80, 83, 90, 94, 98, 100, 101, 103, 104, 106, 109, 110, 119, 119, 124, 126, 129, 132, 134, 134, 143, 147, 155, 183, 191, 197, 201, 205, 205, 207, 216, 288, 300, 301, 304, 316, 322, 343, 344, 345, 354, 356, 362, 372, 372, 390, 394, 398, 399, 404, 408, 409, 420, 437, 438], "ζ = 1/4*": [22, 22, 26, 27, 35, 35, 45, 47, 50, 56, 64, 65, 66, 72, 73, 76, 81, 84, 85, 91, 93, 97, 99, 103, 105, 106, 110, 110, 114, 117, 117, 119, 122, 127, 132, 133, 141, 142, 153, 155, 183, 187, 193, 199, 201, 205, 207, 211, 287, 295, 301, 301, 323, 326, 342, 342, 349, 354, 356, 358, 372, 373, 387, 390, 393, 397, 405, 408, 415, 417, 432, 436], "ζ = 1/2": [11, 19, 34, 35, 39, 40, 44, 44, 56, 61, 68, 69, 76, 77, 79, 79, 82, 84, 85, 85, 97, 98, 102, 103, 104, 107, 110, 112, 114, 115, 120, 121, 128, 128, 136, 139, 143, 144, 153, 154, 183, 183, 191, 192, 202, 202, 206, 208, 286, 288, 300, 300, 332, 332, 339, 340, 351, 352, 356, 360, 371, 373, 378, 380, 394, 395, 405, 408, 416, 419, 431, 434]}, "(0, ζ, 0)": {"ζ = 0": [0, 0, 0, 17, 25, 39, 43, 46, 49, 57, 57, 60, 61, 65, 69, 70, 80, 81, 83, 90, 94, 97, 98, 101, 102, 104, 104, 108, 110, 118, 122, 123, 126, 129, 132, 134, 134, 144, 147, 155, 183, 191, 197, 201, 205, 206, 207, 216, 285, 301, 304, 305, 308, 322, 343, 344, 346, 354, 361, 367, 372, 379, 391, 392, 394, 402, 406, 407, 414, 420, 423, 439], "ζ = 1/4*": [15, 22, 23, 34, 39, 40, 46, 52, 55, 60, 61, 64, 65, 67, 70, 73, 74, 86, 87, 90, 92, 95, 98, 99, 101, 105, 105, 108, 110, 113, 118, 119, 123, 124, 128, 128, 136, 140, 147, 153, 184, 190, 199, 202, 202, 205, 210, 215, 285, 296, 303, 304, 308, 321, 342, 344, 351, 359, 365, 367, 372, 376, 393, 395, 400, 403, 407, 414, 414, 418, 425, 431], "ζ = 1/2": [20, 28, 32, 34, 43, 45, 49, 53, 58, 60, 62, 63, 68, 70, 71, 81, 81, 85, 88, 90, 93, 94, 97, 98, 100, 103, 104, 107, 113, 117, 118, 118, 123, 123, 124, 128, 129, 136, 146, 149, 184, 188, 196, 197, 204, 206, 213, 216, 286, 292, 302, 304, 309, 320, 341, 343, 356, 361, 365, 371, 372, 375, 397, 397, 403, 407, 408, 409, 414, 423, 423, 429]}, "(0, 0, ζ)": {"ζ = 0": [0, 0, 0, 17, 25, 41, 42, 47, 49, 56, 59, 59, 61, 65, 69, 70, 79, 80, 84, 90, 94, 97, 98, 101, 103, 104, 104, 110, 111, 119, 119, 124, 126, 129, 132, 134, 135, 143, 147, 155, 183, 191, 197, 201, 205, 205, 207, 216, 299, 300, 304, 305, 308, 316, 343, 344, 345, 354, 356, 361, 372, 372, 390, 392, 396, 399, 404, 406, 408, 422, 437, 440], "ζ = 1/4*": [9, 15, 19, 19, 29, 40, 40, 47, 49, 57, 58, 60, 63, 63, 68, 72, 74, 80, 86, 91, 93, 96, 97, 99, 105, 106, 106, 109, 112, 118, 119, 125, 125, 128, 132, 133, 135, 139, 151, 155, 184, 190, 199, 202, 204, 206, 207, 215, 299, 300, 304, 305, 309, 314, 343, 344, 347, 354, 356, 360, 372, 372, 390, 392, 397, 399, 404, 405, 411, 420, 438, 439], "ζ = 1/2": [17, 17, 23, 23, 35, 35, 46, 46, 52, 52, 58, 58, 65, 65, 67, 67, 76, 76, 90, 90, 93, 93, 97, 97, 107, 107, 108, 108, 116, 116, 119, 119, 127, 127, 131, 131, 136, 136, 154, 154, 187, 187, 202, 202, 204, 204, 211, 211, 300, 300, 305, 305, 312, 312, 344, 344, 352, 352, 357, 357, 372, 372, 391, 391, 398, 398, 404, 404, 416, 416, 438, 438]}}, "density_of_states": {"bin_width_cm-1": 25, "percent_of_modes": [2, 7, 11, 12, 13, 8, 2, 5, 6, 0, 0, 4, 3, 4, 8, 4, 7, 2]}, "mean_frequency_cm-1": 193, "mean_frequency_by_element_cm-1": {"Ba": 49, "Al": 318, "Se": 142}, "debye_temperature_of_the_mean_frequency_K": 370, "widest_gap_cm-1": 69, "branch_groups": [{"branches": 40, "range_cm-1": [0, 155], "kinetic_energy_percent": {"Se": 74, "Ba": 15, "Al": 11}}, {"branches": 8, "range_cm-1": [182, 216], "kinetic_energy_percent": {"Se": 98}}, {"branches": 24, "range_cm-1": [285, 440], "kinetic_energy_percent": {"Al": 82, "Se": 18}}], "zero_point_energy_meV_per_atom": 35.9, "vibrational_free_energy_meV_per_atom": {"50 K": 35, "100 K": 30, "200 K": 8, "298 K": -23, "600 K": -161, "1000 K": -403}, "vibrational_entropy_J_per_K_mol_atoms": {"50 K": 6.0, "100 K": 14.0, "200 K": 26.3, "298 K": 35.0, "600 K": 51.5, "1000 K": 64.0}, "isochoric_heat_capacity_J_per_K_mol_atoms": {"50 K": 8.7, "100 K": 14.7, "200 K": 20.5, "298 K": 22.6, "600 K": 24.3, "1000 K": 24.7}, "isochoric_specific_heat_at_298_K_J_per_g_K": 0.34, "mean_on_site_force_constant_N_per_m": {"Ba": 25, "Al": 181, "Se": 131}, "rms_displacement_along_one_axis_at_298_K_Å": null, "rms_displacement_along_one_axis_at_0_K_Å": null, "rms_displacement_by_axis_at_298_K_Å": null}, "structure": {"cell": {"a": 7.652, "b": 6.523, "c": 14.704, "beta": 121.17}, "sites": [["Ba", "2a", 0, 0.1444, 0], ["Al", "2a", 0.0739, 0.3452, 0.3184], ["Al", "2a", 0.3296, 0.1345, 0.8209], ["Al", "2a", 0.559, 0.338, 0.3051], ["Al", "2a", 0.5652, 0.4882, 0.0445], ["Se", "2a", 0.0025, -0.0003, 0.2673], ["Se", "2a", 0.2393, 0.394, 0.5025], ["Se", "2a", 0.2402, 0.4791, 0.739], ["Se", "2a", 0.4703, 0.0125, 0.2253], ["Se", "2a", 0.5596, 0.1358, 0.0061], ["Se", "2a", 0.7481, 0.4745, 0.7401], ["Se", "2a", 0.7788, 0.3522, 0.4913]], "relaxed_in": "r²SCAN+rVV10", "starting_structure": "a measured one from the Crystallography Open Database"}, "ground_state": {"method": "r²SCAN+rVV10", "program": "dft", "energy_above_hull_meV_per_atom": 14, "magnetic_order": "none"}, "notes_on_the_results": {"notes": ["The zone's boundary is listed only where a wave doubles the cell. The softest mode there has 66% of its kinetic energy on Se and 30% on Ba. Se moves furthest.", "A mode at Γ or on the zone's boundary is too soft, beside the calculation's noise, to be sure of its frequency or that it's real, so the displacements are unsettled and may be far off, and the sums at 50 to 200 K are less sure than the rest."]}, "run_times": {"this_property": ["r²SCAN+rVV10 single point, 325 runs: from 13 s (24 atoms, 32 k-points) to 57 s (48 atoms, 16 k-points) on 16 vCPUs, summing to 2.9 h.", "r²SCAN DFPT permittivity and Born charges with their ground state (24 atoms, 24 k-points, further k-points of its own for the field's response): 69 s on 16 vCPUs (AMD EPYC).", "phonopy, phonon spectrum and thermal properties from given force constants (24 atoms): 6 s on 4 vCPUs (AMD EPYC).", "phonopy, phonon density of states from given force constants (24 atoms): 4 s on 4 vCPUs (AMD EPYC).", "phonopy, phonon dispersion from given force constants (24 atoms): 3 s on 4 vCPUs (AMD EPYC).", "Together these used 46 vCPU-hours."]}}